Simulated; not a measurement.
{"reaction": "Si(nPr)Cl3 + H2O → SiCl3(OH) + C3H8", "what": "Exchange of nPr in trichloro(propyl)silane with H2O, in the gas", "ligands": {"nPr": "propyl", "OH": "hydroxo"}, "about": "Each species is calculated as one uncharged molecule in vacuum, in its lowest form found, whatever its form in a real solid, liquid or vapour. Molecules are chosen to fill series, and some have never been made.", "series": ["Exchange of X in SiCl3X with H2O, in the gas", "Exchange of nPr in Si(nPr)Cl3 with a co-reactant, in the gas"], "method": {"program": "The DFT code, in Gaussian basis sets, with all electrons and scalar relativity (X2C).", "structures": "Shapes, conformers and spins were searched with the learned potential OrbMol-v2. The lowest few of each spin were then relaxed in PBE0-D3(BJ), which also gave the harmonic vibrations. That used x2c-TZVPPall on C and H, and the energies' basis on other atoms.", "energies": "Single points on those structures, each with a search for lower electronic states, in x2c-TZVPPall (quadruple zeta from K on) with added diffuse functions, and with no counterpoise correction. Open shells are unrestricted, and so is a singlet where that lowers it. Each species has the spin that is lowest in ωB97M-V, which is the main method. ωB97M(2) is a double hybrid.", "CCSD(T)": "On restricted Hartree–Fock orbitals, in x2c-TZVPPall, plus MP2's change on going to x2c-QZVPPall with added diffuse functions. Hf to Hg instead have cc-pwCVTZ-PP and cc-pwCVQZ-PP, with core potentials. The valence is correlated, with any shells just under it, and the rest is frozen. It isn't extrapolated to a complete basis.", "thermal_terms": "An ideal gas at 1 bar, of rigid rotors with PBE0-D3(BJ)'s unscaled harmonic vibrations. The entropy of modes under about 100 cm⁻¹ is damped by Grimme's formula. Only one conformer counts, so entropies and free energies of floppy molecules are rough. All the methods share these terms, and the spin–orbit shift.", "charges_and_bond_orders": "Intrinsic charges and spin populations come from the DFT code's own form of intrinsic atomic orbitals, and bond orders are Wiberg–Mayer indices in similar orbitals.", "spin_orbit_coupling": "Only degenerate radicals' first-order lowering is counted, from their PBE0 orbitals, or for a free atom from the DFT code's built-in PBE atom."}, "check_against_measurements": "On 30 measured exchange enthalpies (nearly all the mean, per ligand, of replacing all of a centre's halides, methyls or hydrides with HF or water), ωB97M-V is off by a mean of 5 kJ/mol (11%), and passes the marks that were set beforehand. Its changes between like molecules are 19% off, and 58 of the 58 clear ones have the right sign. The other methods' mean errors are PBE0-D3(BJ) 15% on 32, r²SCAN-D4 10% on 32, ωB97M(2) 9.7%, CCSD(T) 7.6%. Cases that the two ωB97M functionals were probably fitted to don't count for those.", "check_of_the_search": "Of 139 random reactions that were searched again, with 2.5 times the effort and other random starts, 0 of 263 species and 2 of 32 saddles came out over 4 kJ/mol lower. The largest fall in a barrier was 41 kJ/mol (13%). The reaction enthalpies moved by a mean of 0.1 kJ/mol (0.04%). That leaves out 1 whose repeat hadn't ended.", "products_less_reactants": {"enthalpy_at_298_K_kJ_per_mol": {"ωB97M-V": -86.0, "PBE0-D3(BJ)": -79.1, "r²SCAN-D4": -91.1, "ωB97M(2)": -86.0, "CCSD(T)": -87.5}, "agreement": "The 5 values agree on its sign. They span 12 kJ/mol, or 14% of ωB97M-V's.", "its_parts_kJ_per_mol": {"ωB97M-V electronic energy": -86.6, "spin–orbit shift": 0.0, "PBE0-D3(BJ) zero-point energy": 4.3, "heating to 298 K": -3.8}, "PBE0-D3(BJ)_entropy_at_298_K_J_per_mol_K": 19, "ωB97M-V_Gibbs_energy_at_1_bar_kJ_per_mol": {"298 K": -92, "500 K": -97, "700 K": -103}, "D3(BJ)_dispersion's_part_of_PBE0's_value_kJ_per_mol": 8.6}, "barrier": {"path": "One step, in the reactant's spin, in which one molecule of the co-reactant binds to the centre, and passes a hydrogen to the leaving ligand's donor atom. No other mechanism was searched, and one may be faster. Any complex of the two reactants isn't calculated here. Where a Lewis acid meets a base such as NH3 or H2O, the barrier from their complex can be higher by 100 kJ/mol or more.", "search": "It's the lowest found in 24 tries with the learned potential OrbMol-v2, refined in PBE0-D3(BJ). Only the potential's own saddle, which lies close by, was followed downhill to both sides.", "check_against_measurements": "This kind of step is unchecked, as the check had no such case. A check on 9 measured activation energies (of β-hydride elimination from alkyls of B, Al and Ga, and of the decay of SiH4, Si2H6 and GeH4) missed its marks, as only 5 gave a saddle in PBE0. With ωB97M-V added for such saddles, 9 of the same cases give one, and ωB97M-V is off by a mean of 10 kJ/mol (6.3%), and most on Si2H6, whose saddle lies under its products. Its changes between like molecules are 83% off, and too few are clear for a verdict.", "from_the_separate_reactants_to_the_saddle_without_tunnelling": {"enthalpy_at_298_K_kJ_per_mol": {"ωB97M-V": 187.5, "PBE0-D3(BJ)": 178.8, "r²SCAN-D4": 172.6, "ωB97M(2)": 195.4, "CCSD(T)": 196.7}, "agreement": "The 5 values agree on its sign. They span 24 kJ/mol, or 13% of ωB97M-V's.", "its_parts_kJ_per_mol": {"ωB97M-V electronic energy": 195.8, "spin–orbit shift": 0.0, "PBE0-D3(BJ) zero-point energy": -2.6, "heating to 298 K": -5.7}, "PBE0-D3(BJ)_entropy_at_298_K_J_per_mol_K": -157, "ωB97M-V_Gibbs_energy_at_1_bar_kJ_per_mol": {"298 K": 234, "500 K": 266, "700 K": 298}, "D3(BJ)_dispersion's_part_of_PBE0's_value_kJ_per_mol": -9.3}, "saddle_in_PBE0-D3(BJ)": {"imaginary_wavenumber_cm⁻¹": 1326, "breaking": [{"bond": "O–H", "length_Å": 1.148, "order": 0.46}, {"bond": "Si–C", "length_Å": 2.137, "order": 0.48}], "forming": [{"bond": "C–H", "length_Å": 1.446, "order": 0.28}, {"bond": "Si–O", "length_Å": 1.786, "order": 0.52}], "moving_hydrogen's_intrinsic_charge_e": 0.38, "centre's_intrinsic_charge_e": 1.24, "atoms_Å": "Si 0.000 0.000 0.000; C -4.397 1.035 0.001; C -3.153 0.332 0.519; C -2.056 0.233 -0.536; H -4.162 2.054 -0.316; H -4.819 0.511 -0.861; H -5.171 1.094 0.768; H -2.766 0.866 1.389; H -3.423 -0.668 0.875; H -2.417 -0.303 -1.431; H -1.826 1.222 -0.938; Cl -0.108 1.632 1.255; Cl 0.546 0.313 -1.969; Cl 1.900 -0.673 0.671; O -0.683 -1.609 0.369; H -1.499 -1.065 -0.226; H -0.176 -2.405 0.165"}}, "rates": {"method": "Transition-state theory for this one path, with no tunnelling or recrossing, for a free precursor molecule in 100 Pa of the co-reactant. It's capped where the step or its reverse would outrun the collisions of hard spheres 5 Å across. Where the two bind by over about 90 kJ/mol, most of the precursor can be held as their complex, and reacts more slowly than this. It's the forward rate alone, in the high-pressure limit, so a small molecule at a reactor's pressure can be far slower, and a surface far faster. The rates aren't checked against measurements, and an error of 10 kJ/mol changes one 8-fold at 300 °C. The methods share their entropies, whose error can be tenfold too, and isn't in the spread.", "200 °C": {"log10_of_the_rate_per_s": {"ωB97M-V": -18.9, "PBE0-D3(BJ)": -18.0, "r²SCAN-D4": -17.3, "ωB97M(2)": -19.8, "CCSD(T)": -20.0}, "spread_across_methods_in_powers_of_ten": 2.7, "in_ωB97M-V": {"set_by": "the saddle", "ΔH_kJ_per_mol": 188, "log10_of_the_prefactor_of_exp(−ΔH/RT)_per_s": 1.8}}, "300 °C": {"log10_of_the_rate_per_s": {"ωB97M-V": -15.2, "PBE0-D3(BJ)": -14.5, "r²SCAN-D4": -13.9, "ωB97M(2)": -16.0, "CCSD(T)": -16.1}, "spread_across_methods_in_powers_of_ten": 2.2, "in_ωB97M-V": {"set_by": "the saddle", "ΔH_kJ_per_mol": 188, "log10_of_the_prefactor_of_exp(−ΔH/RT)_per_s": 1.9}}, "400 °C": {"log10_of_the_rate_per_s": {"ωB97M-V": -12.6, "PBE0-D3(BJ)": -12.0, "r²SCAN-D4": -11.5, "ωB97M(2)": -13.3, "CCSD(T)": -13.3}, "spread_across_methods_in_powers_of_ten": 1.9, "in_ωB97M-V": {"set_by": "the saddle", "ΔH_kJ_per_mol": 189, "log10_of_the_prefactor_of_exp(−ΔH/RT)_per_s": 2.0}}}, "species": [{"species": "Si(nPr)Cl3", "name": "trichloro(propyl)silane", "formula": "C3H7Cl3Si", "spin": "singlet", "starts_relaxed": {"by the learned potential": 24, "by DFT, until clearly higher": 2}, "in_PBE0-D3(BJ)": {"bonds_to_the_centre": [{"ligand": "nPr", "count": 1, "distances_Å": {"Si–C": 1.847}, "bond_order": 0.86, "relaxed_force_constant_N_per_m": 302, "ligand's_intrinsic_charge_e": -0.23}, {"ligand": "Cl", "count": 3, "distances_Å": {"Si–Cl": 2.042}, "bond_order": 0.89, "relaxed_force_constant_N_per_m": 283, "ligand's_intrinsic_charge_e": -0.31}], "angles_degrees": {"C–Si–Cl": [111], "Cl–Si–Cl": [108]}, "centre's_charge_e": {"intrinsic": 1.16, "Bader": 2.9}, "dipole_moment_D": 2.25, "highest_filled_level_eV": -8.91, "orbital_gap_eV": 8.52, "zero_point_energy_kJ_per_mol": 262.5, "entropy_at_298_K_J_per_mol_K": 413, "strongest_harmonic_infrared_bands_[cm⁻¹,km/mol]": [[575, 118], [599, 177], [702, 54], [762, 57], [3123, 61]], "atoms_Å": "Si 0.000 0.000 0.000; C -4.211 0.076 0.107; C -2.777 0.085 0.608; C -1.768 -0.021 -0.533; H -4.396 0.916 -0.566; H -4.429 -0.843 -0.441; H -4.919 0.148 0.935; H -2.591 1.002 1.175; H -2.624 -0.742 1.307; H -1.919 -0.945 -1.101; H -1.896 0.804 -1.242; Cl 0.439 1.728 0.996; Cl 1.237 -0.137 -1.617; Cl 0.404 -1.565 1.248"}}, {"species": "H2O", "name": "water", "formula": "H2O", "smiles": "O", "spin": "singlet"}, {"species": "SiCl3(OH)", "name": "trichloro(hydroxy)silane", "formula": "HCl3OSi", "spin": "singlet", "starts_relaxed": {"by the learned potential": 24, "by DFT, until clearly higher": 3}, "in_PBE0-D3(BJ)": {"bonds_to_the_centre": [{"ligand": "Cl", "count": 2, "distances_Å": {"Si–Cl": 2.031}, "bond_order": 0.89, "relaxed_force_constant_N_per_m": 295, "ligand's_intrinsic_charge_e": -0.31}, {"ligand": "Cl", "count": 1, "distances_Å": {"Si–Cl": 2.017}, "bond_order": 0.92, "relaxed_force_constant_N_per_m": 316, "ligand's_intrinsic_charge_e": -0.29}, {"ligand": "OH", "count": 1, "distances_Å": {"Si–O": 1.616}, "bond_order": 0.81, "relaxed_force_constant_N_per_m": 520, "ligand's_intrinsic_charge_e": -0.42}], "angles_degrees": {"Cl–Si–Cl": [108, 110], "Cl–Si–O": [107, 111]}, "centre's_charge_e": {"intrinsic": 1.33, "Bader": 3.06}, "dipole_moment_D": 1.58, "highest_filled_level_eV": -9.34, "orbital_gap_eV": 8.69, "zero_point_energy_kJ_per_mol": 51.9, "entropy_at_298_K_J_per_mol_K": 352, "strongest_harmonic_infrared_bands_[cm⁻¹,km/mol]": [[287, 39], [611, 393], [828, 275], [963, 74], [3924, 135]], "atoms_Å": "Si 0.000 0.000 0.000; Cl 0.314 -1.390 -1.447; Cl -0.054 1.843 -0.818; Cl -1.779 -0.417 0.887; O 1.205 0.009 1.077; H 1.383 -0.793 1.570"}}, {"species": "C3H8", "name": "propane", "formula": "C3H8", "smiles": "CCC", "spin": "singlet"}], "run_times": ["search over shapes, conformers and spins, with the learned potential OrbMol-v2, 4 runs (3 to 14 atoms): 13 to 40 s each on 4 vCPUs (AMD EPYC).", "PBE0-D3(BJ) relaxations and vibrations, in the DFT code (14 atoms): 63 s on 8 vCPUs (AMD EPYC).", "single points in four functionals, with PBE0's charges and bond orders, in the DFT code, 2 runs (14 to 17 atoms): 39 to 57 s each on 8 vCPUs (AMD EPYC).", "PBE0-D3(BJ) relaxations and vibrations, in the DFT code, 3 runs (3 to 11 atoms): 7 to 112 s each on 4 vCPUs (AMD EPYC).", "single points in four functionals, with PBE0's charges and bond orders, in the DFT code, 3 runs (3 to 11 atoms): 13 to 34 s each on 4 vCPUs (AMD EPYC).", "CCSD(T) in a triple-zeta basis, and MP2 in a quadruple-zeta one, in the DFT code, 2 runs (14 to 17 atoms): 69 to 220 s each on 16 vCPUs (AMD EPYC).", "CCSD(T) in a triple-zeta basis, and MP2 in a quadruple-zeta one, in the DFT code (3 atoms): 3 s on 4 vCPUs (AMD EPYC).", "CCSD(T) in a triple-zeta basis, and MP2 in a quadruple-zeta one, in the DFT code, 2 runs (6 to 11 atoms): 12 to 13 s each on 8 vCPUs (AMD EPYC).", "search for the saddle point, with the learned potential OrbMol-v2 (17 atoms): 276 s on 4 vCPUs (AMD EPYC).", "PBE0-D3(BJ) saddle search and vibrations, in the DFT code (17 atoms): 72 s on 8 vCPUs (AMD EPYC)."]}